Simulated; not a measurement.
{"fragment": "CO2", "formula": "CO2", "covered_by": "O*, 10 in the cell, or 9.8 a nm²", "face": "Ru(0001)", "about": "Part of a network of reactions for the thermal atomic layer deposition of Ru on itself. The slab was cut from the crystal at rev-vdW-DF2's lattice (a = 2.711, c = 4.276 Å), and is 6.4 Å thick, with its lowest 50% of atoms held. In rev-vdW-DF2's tests of this slab with Cl, CO and an adatom, a finer k-mesh than the energies' moved an energy of adsorption by up to 0.01 eV (0.5%), a wider cell (where the site was the same) by 0.01 eV (0.6%), and more held layers by 0.07 eV (3.3%), where the percentages are of those energies' mean size.", "method": "Plane-wave PAW DFT in our DFT code. rev-vdW-DF2 made the structures and vibrations, from starts that learned potentials proposed, and r²SCAN+rVV10, optB88-vdW and RPBE are single points on those structures. optB88-vdW is close kin to rev-vdW-DF2, so their agreement shows little. RPBE has no dispersion, so it binds large fragments too weakly, to the slab and to each other. A star marks what is adsorbed. Energies are electronic, with no zero-point energy unless they say so. PET-MAD ran with D3 dispersion. The slab is Ru64, with its lowest 32 atoms held, in a cell of 1.02 nm² by 25 Å, with a dipole correction. Its k-mesh is 2×2 shifted for structures and 3×3 shifted for energies, which are extrapolated from a Gaussian smearing of 0.2 eV. Each energy had a search for lower electronic states. rev-vdW-DF2's also tested for a magnet, and the other methods have spin only where it found one. In a bond or a structure the slab's atoms are marked (s) and the layer's (l), and z is from the slab's highest atom under the layer alone. Atoms count as bonded within 1.22 times the sum of their covalent radii plus 0.1 Å, and hollows of different stacking aren't told apart. Wavenumbers are with the slab held still, so by the reduced mass the stretch of a bond to one of its atoms is too low, by up to about half where that atom is much the lighter. The layer is held still too, so the stretch of a heavy atom's bond to one of its light atoms can be several times too low. The layer's copies are spectators, and whatever the equation names is added to them. Every structure has that same count, which stay whole on the slab but are arranged anew, and its energy is taken against the layer alone, as its own search arranged it, which needn't be the lowest way. What is added can squeeze the spectators into the rest of a small cell, which can cost more than on a wide face at this coverage. Only a metal atom that is added, bare or in a complex, may bond to spectators, and not if one of its ligands is their like. Any other bond to one counts as another species, and so as another step. Whether such a layer would form, or last at a process's temperature, isn't tested here.", "the_layer_alone_in_rev-vdW-DF2": {"copies_by_their_bonds": {"O to 3 Ru": 10}}, "known_errors": ["Against 9 binding energies of H, O and small molecules on Ru, Rh and Ir, derived from measurements, the mean absolute error was 0.33 eV (29% of the mean size) in rev-vdW-DF2, 0.49 (43%) in r²SCAN+rVV10, 0.33 (29%) in optB88-vdW and 0.29 (25%) in RPBE. In rev-vdW-DF2, all of them were too strong. RPBE's error is mostly that of NH₃ and two alkanes, which it binds too weakly or not at all. In rev-vdW-DF2, 7 differences between them of over 0.2 eV (0.61 on average) were 25% off, and 100% had the right sign. So rev-vdW-DF2 missed our pass mark (0.2 eV and 25%, with differences under 50% off and 85% right in sign). Trends between faces are barely tested. No measured case had a halogen, a precursor or a large ligand, or was on Mo or a compound.", "That check is of clean faces. Among spectators only two values were checked, water's binding among O on Ru and CO's barrier to burning among O on Rh (with 0.44 of a layer, against the measured 0.5), and the mean absolute error was 0.18 eV (20% of the mean size) in rev-vdW-DF2, 0.33 (37%) in r²SCAN+rVV10, 0.18 (21%) in optB88-vdW and 0.27 (30%) in RPBE. These are too few for a pass.", "A lower arrangement may exist. A fragment that is no step's reactant has seldom had such a start.", "Of 161 random states and tops on covered faces, a search twice as long from another seed found one lower by over 0.1 eV for 29 (18%), by 1.12 eV at most, and only a higher one for 25. It found one for 1 of the 2 that had none.", "In 14 random cases with no spin in the narrower cells, VASP's r²SCAN+rVV10 gave the saddles' heights over their two ends within 0.008 eV of this program's on average (1.0% of their mean size), and 0.04 eV at worst."], "search": "The learned potential PET-MAD relaxed 56 starts, and then 32 changes to the lowest. Another learned potential relaxed the lowest again. DFT relaxed 5 of the proposed structures.", "reaction": "CO2(g) → CO2*", "its_energy_eV": {"covered": {"rev-vdW-DF2": -0.21, "r²SCAN+rVV10": -0.29, "optB88-vdW": -0.28, "RPBE": 0.07, "range": "0.36 eV, 169% of their mean size (0.08 eV without RPBE)", "signs": "differ, but only by RPBE's"}, "clean": {"rev-vdW-DF2": -0.5, "r²SCAN+rVV10": -0.74, "optB88-vdW": -0.45, "RPBE": 0.37}}, "rise_from_the_clean_face_eV": {"rev-vdW-DF2": 0.29, "r²SCAN+rVV10": 0.45, "optB88-vdW": 0.17, "RPBE": -0.29, "range": "0.74 eV, 247% of their mean size (0.28 eV without RPBE)", "signs": "differ, but only by RPBE's"}, "in_rev-vdW-DF2": {"bonded": "it lies clear of the slab", "bonded_on_the_clean_face": "O to 1 Ru (×2); C to 3 Ru", "bonds_to_the_slab_Å": "none, and the nearest contact is 3.45 Å", "own_bonds_Å": {"O1–C2": 1.17, "C2–O3": 1.17}, "bader_charge_e": -0.01, "bader_charges_e": {"O1": -1.11, "C2": 2.18, "O3": -1.08}, "work_function_eV": {"the_layer_alone": 6.38, "with_it": 6.34}, "wavenumbers_cm-1": "14 21 42 55 83 630 635 1317 2338", "to_the_nearest_spectators_Å": ["C2–O(l) 3.01", "C2–O(l) 3.06", "O1–O(l) 3.45"], "structure_Å": "O1 0.00 0.00 3.16; C2 0.04 1.05 3.68; O3 0.08 2.09 4.20; O(l) 1.37 2.02 1.16; O(l) -1.43 2.04 1.18; O(l) 1.32 -2.50 1.18"}, "notes": ["CO2* is bound differently on the clean face (O to 1 Ru (×2); C to 3 Ru), so the two faces' values are of unlike states."], "run_times": ["a search for a fragment's layers with the learned potential PET-MAD (82 atoms): 707 s on 16 vCPUs (AMD EPYC).", "anneals by molecular dynamics, and relaxations with a learned potential, and not DFT (74 atoms): 107 s on one shared H100.", "relaxations with a learned potential, and not DFT, 2 runs (74 to 77 atoms): 1 to 2 s each on one shared H100.", "rev-vdW-DF2 relaxation of a slab in our DFT code, 9 runs (74 to 77 atoms): 36 to 181 s each on 16 vCPUs (AMD EPYC).", "rev-vdW-DF2 single point on a slab in our DFT code, with a search for lower electronic states, 4 runs (74 to 77 atoms): 19 to 250 s each on 16 vCPUs (AMD EPYC).", "a search for a fragment's poses with the learned potential PET-MAD (67 atoms): 136 s on 16 vCPUs (AMD EPYC).", "a search for a fragment's poses among spectators with the learned potential PET-MAD (77 atoms): 142 s on 16 vCPUs (AMD EPYC).", "r²SCAN+rVV10 single point on a slab in our DFT code, with a search for lower electronic states, 2 runs (74 to 77 atoms): 116 to 122 s each on 16 vCPUs (AMD EPYC).", "optB88-vdW single point on a slab in our DFT code, with a search for lower electronic states, 2 runs (74 to 77 atoms): 38 to 57 s each on 16 vCPUs (AMD EPYC).", "RPBE single point on a slab in our DFT code, with a search for lower electronic states, 2 runs (74 to 77 atoms): 33 to 38 s each on 16 vCPUs (AMD EPYC).", "rev-vdW-DF2 force constants of an adsorbate by finite differences in our DFT code (77 atoms): 253 s on 16 vCPUs (AMD EPYC)."]}